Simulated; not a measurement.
{"formula": "Ba3InSn8", "space_group": "P3m1", "property": "electric field gradients and quadrupole couplings", "method": {"name": "r²SCAN", "program": "dft", "known_error": "In our tests on 74 crystals, 83 quadrupole couplings of various elements lay typically 10% from the measured ones, and within 25% four times in five, though small ones can be far off."}, "notes": ["The gradients are for atoms at rest. Vzz is the tensor's principal value of largest size. A coupling is the size of eQVzz/h, for the isotope's tabulated quadrupole moment Q (Stone, IAEA, INDC(NDS)-0833, 2021). A site's number counts its element's sites in the structure's order.", "Spin–orbit coupling is left out, which can move the gradients at and beside In and Sn. In our tests it moved some heavy elements' by next to nothing, and Bi's in Bi₂Se₃ by over half.", "The remaining notes are on the crystal's structure and ground state.", "r²SCAN puts grey tin, the reference for Sn, about 0.1 eV per atom too far below white tin, the metal (against the real difference in Mehl et al., arXiv:2010.07168). So a metal's formation energy can be about 0.1 eV too high for each Sn atom, as our fit to measured intermetallics also finds, with a wide scatter. That changes its energy above the hull only where elemental Sn is a competing phase."], "caution": "The crystal's structure or ground state is in some doubt; see the notes after the results.", "structure": {"cell": {"a": 6.482, "c": 10.514}, "sites": [["Ba", "1a", 0, 0, 0], ["Ba", "1a", 0, 0, 0.3731], ["Ba", "1b", "1/3", "2/3", 0.5301], ["In", "1b", "1/3", "2/3", 0.9437], ["Sn", "1c", "2/3", "1/3", 0.4491], ["Sn", "1c", "2/3", "1/3", 0.912], ["Sn", "3d", 0.5048, 0.4952, 0.1966], ["Sn", "3d", 0.8457, 0.1543, 0.6917]], "relaxed_in": "r²SCAN", "starting_structure": "a calculated one from the Alexandria database"}, "values": {"sites": {"Ba1": {"Vzz_1e21_V_per_m2": 0.16, "asymmetry": 0.0, "isotope": "137Ba", "quadrupole_coupling_size_MHz": 0.891, "highest_NQR_line_MHz": 0.445}, "Ba2": {"Vzz_1e21_V_per_m2": 0.56, "asymmetry": 0.0, "isotope": "137Ba", "quadrupole_coupling_size_MHz": 3.18, "highest_NQR_line_MHz": 1.59}, "Ba3": {"Vzz_1e21_V_per_m2": 0.77, "asymmetry": 0.0, "isotope": "137Ba", "quadrupole_coupling_size_MHz": 4.41, "highest_NQR_line_MHz": 2.2}, "In": {"Vzz_1e21_V_per_m2": -2.69, "asymmetry": 0.0, "Vzz_axis": "along c", "isotope": "115In", "quadrupole_coupling_size_MHz": 50.3, "highest_NQR_line_MHz": 8.38}, "Sn1": {"Vzz_1e21_V_per_m2": 10.9, "asymmetry": 0.0}, "Sn2": {"Vzz_1e21_V_per_m2": 4.06, "asymmetry": 0.0}, "Sn3": {"Vzz_1e21_V_per_m2": 11.4, "asymmetry": 0.33}, "Sn4": {"Vzz_1e21_V_per_m2": 8.06, "asymmetry": 0.77}}}, "ground_state": {"method": "r²SCAN", "program": "dft", "energy_above_hull_meV_per_atom": 134, "magnetic_order": "none"}, "notes_on_the_results": {"notes": ["By Löwdin's projections, In's p orbital along the axis of Vzz holds 0.52 electrons, and the two across it 0.49 each on average. These counts move charge from anions to cations, so they compare only between sites with like neighbours, and to about 0.03 electron. In our tests an imbalance of under 0.2 electron followed the gradient poorly.", "At Ba1, Ba2, Ba3, Sn1, Sn2, Sn3 and Sn4, a coarser mesh of k-points may change the gradient by up to a quarter, or by 0.04 × 10²¹ V/m² where it is small.", "The remaining notes are on the crystal's structure and ground state.", "The crystal's relaxation moved far from the starting structure."]}, "run_times": {"this_property": ["r²SCAN single point with electric field gradients (12 atoms, 600 k-points): 37 s on 16 vCPUs (Intel Xeon).", "r²SCAN single point with electric field gradients (12 atoms, 288 k-points): 56 s on 4 vCPUs (Intel Xeon).", "r²SCAN single point (12 atoms, 288 k-points): 2.0 min on 4 vCPUs (Intel Xeon).", "Together these used 22 vCPU-minutes."]}}